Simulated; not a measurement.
{"formula": "Ti2CrNi", "space_group": "P4/mmm", "property": "magnetocrystalline anisotropy and orbital moments", "method": {"name": "r²SCAN with spin–orbit coupling, in the projected form, by second variation, summed by tetrahedra", "program": "dft", "known_error": "On 20 ferromagnetic metals in our tests, given their measured structures and orders, it had the measured easy direction for 16 and the anisotropy constant within a factor of two for 10, but another order can reverse its sign. r²SCAN has no unique form for spins that can tilt. On 60 random magnets with small cells, in the DFT code but with smearing, older PAW data and coarser k-meshes, the spin–orbit part in its multicollinear form, which we trust less, differed from the projected form's by a median of 21%, and had the other sign for 6. In the projected form, second variation came within 10% of self-consistent runs for 56 of the 58 of those that had both."}, "notes": ["The anisotropy is for 0 K, and includes the dipolar energy. We haven't tested the orbital moments against measurements.", "The remaining notes are on the crystal's structure and ground state.", "r²SCAN puts the magnetic metals Cr, Fe and Co too low in energy beside many of their compounds, so one that has been made can seem unstable, most of all where that element is among its competing phases.", "r²SCAN can give a metal moments that are too large, or that the real one lacks, and can choose the wrong order."], "values": {"anisotropy_constant_MJ_per_m3": -0.062, "anisotropy_energy_meV_per_magnetic_atom": -0.021, "easy_plane_at_right_angles_to": "c", "direction_is_clear_of_the_k_point_error": true, "spin_magnetisation_T": 0.14, "orbital_moments_μB": {"spins along c": {"Cr": -0.007, "Ni": 0.002}, "spins along a": {"Cr": -0.004, "Ni": 0.004}}}, "structure": {"cell": {"a": 3.024, "c": 6}, "sites": [["Ti", "2g", 0, 0, 0.2491], ["Cr", "1c", 0.5, 0.5, 0], ["Ni", "1d", 0.5, 0.5, 0.5]], "relaxed_in": "r²SCAN", "starting_structure": "a calculated one from the Alexandria database"}, "ground_state": {"method": "r²SCAN", "program": "dft", "energy_above_hull_meV_per_atom": 36, "magnetic_order": "ferromagnetic"}, "notes_on_the_results": {"notes": ["Spin–orbit coupling is added to the collinear state by second variation. In r²SCAN the spin moments within atomic spheres are Ti −0.35, Cr 1.53, Ni −0.10 μB. The magnetic atoms are taken to be those of Cr.", "The spins lie in the plane at right angles to c. Along c they cost 0.0211 meV per magnetic atom more, so K = −0.062 MJ/m³, to within about 0.003 from the k-points and how they are summed.", "In meV per magnetic atom, the energy along a less that along c is made of −0.0012 from spin–orbit coupling in second variation with smearing, −0.0006 from removing the smearing and −0.0193 from the dipolar fields between the atoms (without a sample's shape). Half the change in each element's spin–orbit energy is Ti −0.0003, Cr −0.0012, Ni −0.0001. That splits what two elements cause together equally between them, and would add up to the first part if second order were exact.", "Orbital moments are means over a site's atoms, projected on orthogonalised (Löwdin) atomic orbitals, in second variation, and positive where parallel to the atom's spin.", "The anisotropy field 2|K|/M would be 1.13 T, but no field, magnetic hardness or energy product is given as a value where μ₀M is under 0.2 T.", "The dipolar part is summed over the spin density of the run without spin–orbit coupling. It leaves out each atom's field on itself, taking an atom to be all the points that lie nearest to it. With touching spheres as the atoms, it would be −0.0192 meV per magnetic atom, in place of −0.0193.", "In its projected form, r²SCAN sees the spin density only along the direction that is being tested, so a tilt of the spins away from that direction has no exchange field.", "The finest k-mesh has 6,912 points. The directions' energies are summed on it by tetrahedra, which have no smearing but converge more slowly with the k-mesh. The density, the spin and orbital moments and the elements' shares have a Gaussian smearing of 0.1 eV. The PAW data and the cutoff, of 528 eV, are the defaults of the DFT code."]}, "run_times": {"this_property": ["r²SCAN single point (4 atoms, 864 k-points, spin-polarised): 8 s on 4 vCPUs (Intel Xeon).", "NumPy and SciPy, dipolar sum over the spin density: 1 s on 4 vCPUs (Intel Xeon).", "r²SCAN single point with force-theorem magnetic anisotropy, continued from the converged state (4 atoms, 864 k-points, 6,912-point k-mesh for the non-self-consistent bands, spin-polarised): 54 s on 4 vCPUs (Intel Xeon).", "Together these used 4.2 vCPU-minutes."]}}